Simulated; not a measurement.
{"formula": "Ba4SnAs4", "space_group": "P4_2/nmc", "property": "refractive index and optical absorption", "method": {"name": "r²SCAN+rVV10 by independent particles, moved to HSE06's gap, without excitons, local fields, phonons or spin–orbit coupling", "program": "dft", "known_error": "In our tests on 54 crystals with direct gaps over 1.2 eV, it missed the refractive index measured below the gap by 3% on average, while Abbe numbers were about a quarter too high, and absorption near the edge was often only half the measured."}, "caution": "Some of these results are doubtful; see the notes after them.", "values": {"refractive_index_at_long_wavelengths": 2.96, "electronic_permittivity": 8.76, "refractive_index_at_589_nm": 3.41, "refractive_index_at_589_nm_by_polarisation": {"across c": 3.35, "along c": 3.54}, "birefringence_at_long_wavelengths": 0.036, "birefringence_at_589_nm": 0.181, "abbe_number": null, "onset_of_direct_absorption_at_1_per_μm_eV": 1.26, "onset_above_band_gap_eV": 0.42, "onset_of_direct_absorption_at_10_per_μm_eV": 1.8, "direct_absorption_at_589_nm_per_μm": 14, "efficiency_of_an_ideal_solar_cell_0.5_μm_thick_by_direct_absorption_percent": 19.8}, "structure": {"origin_choice": 2, "cell": {"a": 9.484, "c": 7.001}, "sites": [["Ba", "8g", 0.25, 0.0196, 0.571], ["Sn", "2a", 0.75, 0.25, 0.75], ["As", "8g", 0.25, 0.5197, 0.041]], "relaxed_in": "r²SCAN+rVV10", "starting_structure": "a calculated one from the Alexandria database"}, "ground_state": {"method": "r²SCAN+rVV10", "program": "dft", "energy_above_hull_meV_per_atom": 24, "magnetic_order": "none"}, "notes_on_the_results": {"notes": ["Every transition is moved up by 0.35 eV, which makes the least direct gap 0.84 eV, as in HSE06. That is also its band gap.", "The transition across r²SCAN+rVV10's least direct gap, at Γ, is forbidden or nearly so: its Kane energy 2|p|²/m is under 0.01 eV. The first transition at that point whose mean Kane energy is 1 eV or more lies 0.68 eV higher.", "Direct absorption that is under 1 per μm, but can still matter in a thick piece, begins at the least direct gap of 0.84 eV.", "The polarisations' onsets lie close together: their spread, from where one reaches 1 per μm to where all do, is 0.01 eV.", "Up to 8 eV, the mean ε₂, smoothed, has a peak of 10 at 4.6 eV.", "Light of 589 nm lies above the direct gap, so the index there is the real part of a complex one, which we haven't tested and which can change fast with the wavelength. The mean index doesn't rise from 656 nm to 486, where it is 3.35 and 3.33, so it has no Abbe number.", "Sunlight (AM1.5G) offers 52.4 mA/cm² above the band gap of 0.84 eV, of which a film 500 nm thick on a mirror, with no reflection at its front, absorbs 39.3. With only the radiative loss of a perfect absorber with that gap, a film's efficiency would be 19.8%.", "Spin–orbit coupling, which is left out, narrows the least direct gap by 0.07 eV, and may move the onsets by as much.", "The onsets share the error of HSE06's gap. In our tests on 27 semiconductors to which it gave under 1 eV, HSE06 missed the measured gap by 0.2 eV on average.", "The remaining notes are on the crystal's structure and ground state.", "The crystal lies 24 meV per atom above another structure of this formula, one built by analogy with a form of Ba₄GeAs₄, in space group P-43n.", "In r²SCAN+rVV10, a gap as narrow as this crystal's is often half the real one, or less."]}, "run_times": {"this_property": ["HSE06 single point with band energies (18 atoms, 36 k-points, bands at 4 k-points): 47 s on 32 vCPUs (AMD EPYC).", "r²SCAN+rVV10 single point with independent-particle optics (18 atoms, 54 k-points, 147 empty bands): 7.0 min on 16 vCPUs (AMD EPYC).", "r²SCAN+rVV10 single point with independent-particle optics (18 atoms, 54 k-points, 1 k-point for the optics, 65 empty bands): 57 s on 4 vCPUs (AMD EPYC).", "Together these used 2.4 vCPU-hours."]}}